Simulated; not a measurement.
{"formula": "SnAs", "space_group": "Fm-3m", "property": "shifts of the vibrations at Γ with pressure", "method": {"name": "harmonic modes at Γ, from force constants by perturbation theory in r²SCAN, in cells with 2% less and more volume, with the shape and atoms relaxed", "program": "The DFT code, with our own scripts for the modes and their slopes", "known_error": "In our only test on a metal, Sb, the slope was nearly twice the measured one, while in 14 insulators without moments, half of 62 measured slopes, all under 10 cm⁻¹ per GPa, were met within 0.4."}, "notes": ["A Grüneisen parameter is −d ln ν/d ln V, and a slope is that times the frequency over the bulk modulus, both at zero pressure and 0 K.", "In our tests, two codes' Grüneisen parameters differed by up to 0.15 for lines above 170 cm⁻¹, and mostly by up to 0.4 for those from 90 to 150, and none under 90 was compared. For a line near 90 cm⁻¹ that pressure softens fast, they were −5.9 and −4.4.", "In our tests on 20 non-magnetic metals in r²SCAN, 1.5 times the k-points along each axis changed the highest line's Grüneisen parameter by 3% or less in 18, and by 10 and 14% in the other two.", "The k-points can move a metal's low modes far: in our tests a denser mesh raised one by half in one metal, and made a large imaginary one real in another.", "The values leave out spin–orbit coupling.", "The remaining notes are on the crystal's structure and ground state.", "A real form can lie above another if it is made at high pressure or temperature. DFT can also misrank two forms, as r²SCAN puts rutile above anatase, and hcp Co above bcc."], "caution": "Some of these results are doubtful; see the notes after them.", "values": {"highest_mode_slope_cm-1_per_GPa": 7.4, "highest_mode_gruneisen_parameter": 6.5, "least_gruneisen_parameter_of_modes_from_50_cm-1": 6.5, "modes": [{"frequency_cm-1": 83, "symmetry": "T1u", "allowed_in": "infrared", "gruneisen_parameter": 6.5, "slope_cm-1_per_GPa": 7.4, "kinetic_energy_and_motion": "As 61%, Sn 39%"}], "bulk_modulus_GPa": 72}, "structure": {"cell": {"a": 5.75}, "sites": [["Sn", "4a", 0, 0, 0], ["As", "4b", 0.5, 0.5, 0.5]], "relaxed_in": "r²SCAN", "starting_structure": "a calculated one from the Materials Project"}, "ground_state": {"method": "r²SCAN", "program": "dft", "energy_above_hull_meV_per_atom": 29, "magnetic_order": "none"}, "notes_on_the_results": {"notes": ["If it's really a metal, free electrons largely hide the infrared lines.", "A separate calculation of its harmonic spectrum, by frozen waves, found no imaginary mode at its own wavevectors.", "The remaining notes are on the crystal's structure and ground state.", "The crystal lies 29 meV per atom above another structure of this formula, one built by analogy with a form of GeAs, in space group C2/m."]}, "run_times": {"this_property": ["r²SCAN relaxation in a fixed cell, 3 runs (2 atoms, 16×16×16 k-mesh, 1 step): 8 s each on 4 vCPUs (AMD EPYC), summing to 24 s.", "r²SCAN DFPT Γ-point phonons with their ground state, 3 runs (2 atoms, 16×16×16 k-mesh): 22 to 32 s each on 16 vCPUs, summing to 84 s.", "Together these used 24 vCPU-minutes."]}}